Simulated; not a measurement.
{"formula": "Nb2ZnAl3", "space_group": "P6_3/mmc", "property": "relaxed structure and formation energy", "method": {"name": "r²SCAN", "program": "dft", "known_error": "On alloys and other crystals with few anions or none in our tests, it missed measured formation enthalpies by 0.05 eV per atom and volumes by 1.5% on average. Its competing phases and elements may have used any of our builds. Put on one zero, their energies agreed within 0.13 meV per atom in nine of ten, but about one magnetic run in fifty ended in another state."}, "notes": ["A learned potential took the relaxation's first steps, and DFT finished it. No distortion of lower symmetry was looked for, except any that an order of spins or orbitals brings, so the crystal may be unstable against one.", "The hull is built from a list of measured and predicted phases of these elements, in the same method. Most of those were relaxed by a learned potential and then loosely by DFT, which in a few left the potential's cell as it was.", "In our tests the cohesive energies of 22 transition metals missed by 0.4 eV per atom on average, and a compound carries its elements' errors in proportion.", "The states at the Fermi level are averaged over about 0.1 eV.", "The formation energy is relative to bcc Nb, hcp Zn and fcc Al.", "Our list of phases has no other structure of this formula, so none was compared."], "structure": {"cell": {"a": 5.134, "c": 8.108}, "sites": [["Nb", "4f", "1/3", "2/3", 0.0664], ["Zn", "2a", 0, 0, 0], ["Al", "6h", 0.8288, 0.6576, 0.25]], "relaxed_in": "r²SCAN", "before_relaxation": {"source": "a calculated one from the Alexandria database", "space_group": "P6_3/mmc", "cell": {"a": 5.154, "c": 8.183}, "sites": [["Nb", "4f", "1/3", "2/3", 0.0638], ["Zn", "2a", 0, 0, 0], ["Al", "6h", 0.8288, 0.6576, 0.25]]}}, "values": {"formation_energy_eV_per_atom": -0.404, "energy_above_hull_meV_per_atom": 25, "cohesive_energy_eV_per_atom": 4.59, "band_gap_eV": 0.0, "states_at_fermi_level_per_eV_per_atom": 0.29, "unenhanced_sommerfeld_coefficient_mJ_per_K2_per_mol_of_atoms": 0.67, "density_g_per_cm3": 5.96, "volume_Å3_per_atom": 15.43, "magnetic_order": "none", "dimensions_of_bonding": 3, "is_polar": false, "nearest_neighbours_Å": {"Al–Al": 2.5, "Zn–Al": 2.54, "Nb–Al": 2.94}, "neighbours": {"Nb": "9 Al (3 at 2.94 and 6 at 2.97 Å), 4 Nb (1 at 2.98 and 3 at 3.15 Å) and 3 Zn at 3.01 Å", "Zn": "6 Al at 2.54 Å and 6 Nb at 3.01 Å [icosahedron]", "Al": "4 Al (2 at 2.50 and 2 at 2.64 Å), 2 Zn at 2.54 Å and 6 Nb (2 at 2.94 and 4 at 2.97 Å) [icosahedron]"}, "lowest_mixture_of_other_formulas": [{"formula": "NbZnAl", "space_group": "Imma", "share_of_atoms": 0.5, "formation_energy_eV_per_atom": -0.404, "structure_is_from": "Alexandria"}, {"formula": "NbAl3", "space_group": "I4/mmm", "share_of_atoms": 0.4, "formation_energy_eV_per_atom": -0.481, "structure_is_from": "the Materials Project"}, {"formula": "Nb2Al", "space_group": "P4_2/mnm", "share_of_atoms": 0.1, "formation_energy_eV_per_atom": -0.349, "structure_is_from": "the Materials Project"}], "energy_above_that_mixture_meV_per_atom": 25}, "notes_on_the_results": {"notes": ["No lower state came from starting with parallel spins."]}, "run_times": {"relaxation_and_ground_state": ["The learned potential PET-MAD, first guess at the structure, which DFT may not use (12 atoms): 11 s on 4 vCPUs (AMD EPYC).", "r²SCAN single point, 5 runs (12 atoms): from 9 s (75 k-points, spin-polarised) to 18 s (600 k-points) on 4 vCPUs (AMD EPYC), summing to 60 s.", "r²SCAN relaxation (12 atoms, 320 k-points, 5 steps): 7 s on 16 vCPUs (AMD EPYC).", "r²SCAN single point with band energies (12 atoms, 320 k-points, bands at 125 k-points): 7 s on 16 vCPUs (AMD EPYC).", "Together these used 8.5 vCPU-minutes."]}}